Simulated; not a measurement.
{"formula": "CoGeRuO6", "space_group": "P-31c", "property": "magnetic moments under pressure", "method": {"name": "r²SCAN+U (U = 2.3 eV on Co), from cells of slightly less and more volume with the shape and atoms relaxed, at 0 K", "program": "dft", "known_error": "In our tests of r²SCAN on three strongly magnetic metals, the net moment's fall with pressure was within 12% of the measured one in two of them, but three times too small in YFe₂, and in 29 crystals whose d ln m/d ln V was 1 or more, another meta-GGA found no magnetic order in half, and typically differed by a factor of two in the rest."}, "notes": ["The remaining notes are on the crystal's structure and ground state.", "r²SCAN+U can choose the wrong magnetic order, or give one to a crystal that really has none."], "caution": "The crystal's structure or ground state is in some doubt; see the notes after the results.", "values": {"log_moment_slope_with_log_volume": 0.07, "hydrostatic_bulk_modulus_GPa": 149}, "structure": {"cell": {"a": 4.956, "c": 8.634}, "sites": [["Co", "2b", 0, 0, 0], ["Ge", "2c", "1/3", "2/3", 0.25], ["Ru", "2d", "2/3", "1/3", 0.25], ["O", "12i", 0.0054, 0.3557, 0.1315]], "relaxed_in": "r²SCAN+U (U = 2.3 eV on Co)", "starting_structure": "a calculated one from the Alexandria database"}, "ground_state": {"method": "r²SCAN+U", "program": "dft", "energy_above_hull_meV_per_atom": 99, "magnetic_order": "ferrimagnetic"}, "notes_on_the_results": {"notes": ["With 2% less and more volume (steps of 0.02 in ln V), and the shape and atoms relaxed, in the same magnetic order, the pressure changes by +3.17 and −2.81 GPa, which is a bulk modulus of 149 GPa. Each 1% of volume changes a by 0.20% and c by 0.61%.", "The integral of the spin density's size, which is 0.53 μB per atom, changes by −0.17% when squeezed and by +0.10% when stretched, so d ln m/d ln V is 0.07. The net moment doesn't change.", "The remaining notes are on the crystal's structure and ground state.", "The Co and Ru ions lie on a symmetry axis and, by a rough count from the net moment, may have their d level partly filled, and no run started from a Jahn–Teller distortion that alternates from ion to ion. So r²SCAN+U could have missed a gap that needs such a distortion, or an order of the orbitals or charges.", "The crystal comes out as a metal with its U, which suits insulators: a U favours moments, and an order of charges or orbitals that would open a gap can be missed.", "The ground state leaves out spin–orbit coupling, which is strong on Ru, and can change or remove the moments, and with them the order and any gap."]}, "run_times": {"this_property": ["r²SCAN+U relaxation in a fixed cell, 5 runs (18 atoms, 600 k-points, spin-polarised): from 18 s (1 step) to 66 s (4 steps) on 16 vCPUs, summing to 3.0 min."]}}